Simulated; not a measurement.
{"formula": "MgCr2O4", "space_group": "Cmcm", "property": "the elastic constants, and the bulk, shear and Young's moduli", "method": {"name": "small strains, starting from the crystal as relaxed in SCAN", "program": "VASP 6.6.1", "run_in": "SCAN", "as_run": ["VASP strained the relaxed crystal, in SCAN."], "in_general": "The cell is strained slightly along each independent direction, its atoms are relaxed, and the elastic constants are read from the stresses, in the ground state's own method and magnetic order. The moduli are Hill's means for a dense polycrystal at 0 K. They say how a perfect crystal gives at first, and nothing of when it yields or breaks. Our DFT code, VASP or ABINIT gives the forces and stresses, and our own scripts fit the constants to them. Outside our DFT code they also relax the atoms, and they correct VASP's stress for its cutoff."}, "notes": ["VASP strained the relaxed crystal, in SCAN."], "values": {"bulk_modulus_in_GPa": 208, "shear_modulus_in_GPa": 108, "Young's_modulus_in_GPa": 275}, "structure": {"cell": {"a": 2.836, "b": 9.462, "c": 9.657}, "sites": [["Mg", "4c", 0, 0.113, 0.25], ["Cr", "8f", 0, 0.3678, 0.0713], ["O", "4a", 0, 0, 0], ["O", "4c", 0, 0.4617, 0.25], ["O", "8f", 0, 0.2719, 0.6144]], "relaxed_in": "SCAN", "starting_structure": "a calculated one from the Materials Project"}, "notes_on_the_results": {"notes": ["Elastic constants in GPa (atoms relaxed under strains of about 1%, x along a and y in the plane of a and b, averaged over magnetic domains): C₁₁ = 402, C₁₂ = 126, C₁₃ = 76.8, C₂₂ = 381, C₂₃ = 147, C₃₃ = 394, C₄₄ = 138, C₅₅ = 46.0, C₆₆ = 131.", "A polycrystal, by Hill's mean: bulk modulus 208 GPa, shear modulus 108 GPa, Young's modulus 275 GPa, Poisson's ratio 0.28."]}, "run_times": {"this_calculation": ["The learned potential PET-OMat, finite-difference Hessian to precondition DFT's relaxation, 9 runs (28 atoms): 10 to 18 s each on 4 vCPUs (AMD EPYC), summing to 2.4 min.", "VASP, SCAN relaxation in a fixed cell for the elastic constants, 9 runs (28 atoms, 90 k-points, spin-polarised): from 13 min (2 steps) to 50 min (4 steps) on 32 vCPUs, summing to 4.4 h.", "Together these used 140 vCPU-hours."]}}